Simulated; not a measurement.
{"formula": "BN", "space_group": "P6_3mc", "property": "point defect", "of": {"defect": "B on N's site"}, "method": {"name": "r²SCAN supercell at one k-point, searched from several starting structures in PBEsol, corrected for its size, and set against HSE06's band edges", "program": "VASP 6.6.1, with our DFT code for the band edges and the permittivity, and pydefect 0.10.1 for the correction", "known_error": "This sort of defect wasn't checked systematically, but donors' levels deeper than 0.1 eV were 0.4 eV from measured ones on average, and anion vacancies' 0.6 eV, and localised holes were up to 0.8 eV too deep; formation energies were 0.5 eV off for Schottky and Frenkel pairs, nearly all in halides, and a like calculation of neutral oxygen vacancies was 0.8 eV off."}, "notes": ["Charges from +2 to −2 were calculated, in a supercell of 128 atoms whose images lie 9.8 Å apart. There, at one mean-value k-point, away from Γ, VASP relaxed 14 defect structures with PBEsol, and then, with r²SCAN, the best at each charge that the defect held. A relaxation stops, often at its first step in the second functional, once it is predicted to gain under 4 meV more in the first or 8 meV in the second, and that gain is counted. One that runs out of steps may have up to 50 meV left. The size correction (after Kumagai and Oba) uses a static permittivity of 6.7 to 7.2 by axis.", "The remaining notes are on the crystal's structure and ground state.", "The gap in r²SCAN is typically 20 to 30% too narrow, by our tests."], "caution": "Some of these results are doubtful; see the notes after them.", "values": {"host_band_gap_eV": 6.53, "stable_charges": [2, 1, 0, -1, -2], "transition_levels": [{"charges": "+2/+1", "above_valence_band_eV": 0.37, "below_conduction_band_eV": 6.17}, {"charges": "+1/0", "above_valence_band_eV": 1.45, "below_conduction_band_eV": 5.08}, {"charges": "0/-1", "above_valence_band_eV": null, "below_conduction_band_eV": null}, {"charges": "-1/-2", "above_valence_band_eV": 3.93, "below_conduction_band_eV": 2.6, "kind": "hole localised at the defect"}], "formation_energy_with_fermi_level_at_valence_band_top_eV": {"+2": 3.73, "+1": 4.1, "0": 5.55, "-1": 7.89, "-2": 11.82}, "formation_energy_with_fermi_level_in_mid_gap_eV": 4.62, "growth_for_these_energies": {"favours_the_defect": "most", "chemical_potentials_from_elements_at_0_K_eV": {"B": 0.0, "N": -2.6}, "in_equilibrium_with": ["elemental B"]}, "opposite_growth": {"chemical_potentials_from_elements_at_0_K_eV": {"B": -1.57, "N": -1.03}, "in_equilibrium_with": ["N₂ gas at 1000 K and 1 bar"], "adds_to_formation_energy_eV": 3.14}, "unpaired_electrons": {"+2": 0, "+1": 1, "0": 0, "-1": 1, "-2": 0}}, "structure": {"cell": {"a": 2.544, "c": 4.208}, "sites": [["B", "2b", "1/3", "2/3", 0], ["N", "2b", "1/3", "2/3", 0.3746]], "relaxed_in": "r²SCAN", "starting_structure": "a calculated one from the Materials Project"}, "ground_state": {"method": "r²SCAN", "program": "our DFT code", "energy_above_hull_meV_per_atom": 78, "magnetic_order": "none"}, "notes_on_the_results": {"notes": ["Aligned by the mean electrostatic potential, HSE06's valence-band top lies 0.69 eV below r²SCAN's, and its conduction-band bottom 0.12 eV above r²SCAN's, whose gap is 5.72 eV with the supercell's settings. Unless it is said below, a deep level stays put while those edges move, so its depth changes by that edge's shift.", "The level (0/−1) isn't settled, since if the localised hole comes out too deep, it comes out too near the valence band. The crossing (0/−2) doesn't depend on that, and lies 3.14 eV above the valence-band top. At the level (−1/−2) the hole is localised on and around one B (one with 4 B neighbours). Its energy is taken from the orbital that it empties, in the distorted cell with that orbital filled, since r²SCAN would spread it out, and moves with the valence-band top from r²SCAN to HSE06. In our tests holes that spread this far over their neighbours came out 0.2 to 0.3 eV too deep in a cell of the usual size.", "At a charge of −2, it has 4 B at 1.58 Å, where N had 4 B at 1.56 Å. At a charge of 0, it has 4 B at 1.59 to 1.88 Å, where N had 4 B at 1.56 Å. At a charge of +1, with one unpaired electron and 61% of the atoms' spin on three B, it has 3 B at 1.58 to 1.70 Å, where N had 4 B at 1.56 Å (of which 1 B is now 1.97 Å away). At a charge of +2, it has 3 B at 1.57 to 1.89 Å, where N had 4 B at 1.56 Å (of which 1 B is now 2.02 Å away), and lies 0.3 Å off the site. At a charge of −1 the defect has the localised hole. 34% of its orbital is on one B, with 38% in all on two more B nearby. The first B's 4 bonds to B, of 1.58 Å, lengthen by between 0.01 and 0.08 Å.", "The following capture's numbers are only for information, and aren't settled, since the carrier is loosely trapped, and in GaN such a one's emission came out 0.8 eV too low. At a charge of −1 the defect can capture an electron from the conduction-band bottom, which frees 2.60 eV. The atoms then move, by 0.6 amu^½ Å in mass-weighted distance, and give 0.64 eV to phonons, so the emission peaks at 1.96 eV. Of that relaxation, 0.16 eV is the correction for the cell's size, mostly for the ions' polarisation beyond it. The motion and its forces are only those within the cell. By the forces that set off that motion, the phonons' mean energy is 131 meV, and so the Huang–Rhys factor is 4.9. That makes the band 0.68 eV wide at half its height in the cold, and 0.68 eV at 300 K. The two states' parabolas cross 1.5 eV up, which is the classical barrier to capture without light. Any error in HSE06's gap passes into these energies.", "These numbers aren't settled, and are only for information. Counted from the valence-band top, the runs put the level (0/−1) at 2.34 eV.", "N₂ is taken as no richer than at 1000 K and 1 bar, and all else is at 0 K. With the Fermi level less than 0.62 eV below the conduction-band bottom its energy is below zero, so it would form until it had pushed the Fermi level back.", "The level (+2/+1) lies inside r²SCAN's own valence band, and would leave the gap if it moved with that edge to HSE06's. The charge −1 may not be stable, since its hole moves with a band edge that may lie far beyond HSE06's. Only the nearest neighbours are listed, so longer bonds may be left out. HSE06 often makes so wide a gap too narrow, by a few tenths of an eV or, in the widest, by over 2 eV, so levels may lie further from one edge or both than is given, and one just inside the true gap may be missed. The edges' error also passes into the formation energies of charged states, and of those with a shallow or localised carrier.", "The remaining notes are on the crystal's structure and ground state.", "The crystal lies 78 meV per atom above another structure of this formula, a measured one (COD 9008997) in space group P6_3/mmc, whose strongest bonds, judged by their lengths, form layers."]}, "run_times": {"this_property": ["Our DFT code, r²SCAN single point (4 atoms, 486 k-points): 4 s on 4 vCPUs (AMD EPYC).", "Our DFT code, HSE06 single point with band energies, 2 runs (4 atoms, 320 k-points, bands at 1 k-point): 5 to 6 s each on 16 vCPUs (AMD EPYC).", "Our DFT code, r²SCAN single point with band energies (4 atoms, 1,008 k-points, bands at 4 k-points): 5 s on 4 vCPUs (AMD EPYC).", "Our DFT code, r²SCAN DFPT Γ-point phonons, permittivity and Born charges with their ground state (4 atoms, 486 k-points, further k-points of its own for the field's response): 9 s on 4 vCPUs (AMD EPYC).", "pydefect, finite-size charge corrections, 22 runs: 2 to 7 s each on 4 vCPUs (AMD EPYC), summing to 59 s.", "Its runs, timed or not, include those on the perfect crystal, and any on an element, but not those behind its hull of competing phases."]}}